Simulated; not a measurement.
{"formula": "Bi2Ge3O9", "space_group": "P6_3/m", "property": "relaxed structure and ground state", "method": {"name": "optB88-vdW", "program": "VASP 6.6.1", "in_general": "The crystal is relaxed with density functional theory in VASP, a plane-wave PAW code, using optB88-vdW, a nonlocal van der Waals functional, with spin. DFT starts from a learned potential's guess (PET-MAD or PET-OMat) where that lies near the starting structure, and from the starting structure too where the guess goes far. A few collinear magnetic orders are tried wherever a moment survives, and the relaxation keeps the starting symmetry unless such an order lowers it. All this is at 0 K, for perfectly ordered crystals, without zero-point energy, spin–orbit coupling or a Hubbard U. VASP gives the energies, forces and stresses, and our own optimiser moves the atoms and the cell, with the stress corrected for the finite cutoff.", "caveats": ["Spin–orbit coupling, which is left out, may narrow this gap. In our tests on 266 insulators with bismuth, pooled over methods from PBE and r²SCAN to hybrids and G₀W₀, it took 0.45 eV off the gap in the median, and up to 1.7."]}, "values": {"volume_Å3_per_atom": 15.2, "density_g_per_cm3": 6.09, "formation_energy_eV_per_atom": -1.654, "band_gap_eV": 2.95, "least_direct_gap_eV": 2.95, "magnetic_order": "none"}, "structure": {"cell": {"a": 7.009, "c": 10.003}, "sites": [["Bi", "4f", "1/3", "2/3", 0.0297], ["Ge", "6h", 0.2931, 0.0747, 0.25], ["O", "6h", 0.0671, 0.7951, 0.25], ["O", "12i", 0.0736, 0.6463, 0.6022]], "relaxed_in": "optB88-vdW", "starting_structure": "a measured one from the Crystallography Open Database", "before_relaxation": {"space_group": "P6_3/m", "cell": {"a": 7.006, "c": 9.786}, "sites": [["Bi", "4f", "1/3", "2/3", 0.0264], ["Ge", "6h", 0.2917, 0.0778, 0.25], ["O", "6h", 0.07, 0.803, 0.25], ["O", "12i", 0.082, 0.651, 0.605]]}}, "measured": ["Measured at an unlisted temperature: a = 7.006 Å and c = 9.786 Å (Zeitschrift für Kristallographie, 1979; COD 9008278). The relaxed volume is 2.3% larger. In the measured cell, the relaxed fractional coordinates put every atom within 0.06 Å of its measured place."], "notes_on_the_results": {"notes": ["Relaxed Bi₂Ge₃O₉: space group P6_3/m, 28 atoms in the primitive cell, 15.20 Å³ per atom, 6.09 g/cm³", "Neighbours: Bi has 6 O (3 at 2.19 and 3 at 2.69 Å) [BiO₃ trigonal pyramid]. Ge has 4 O (2 at 1.75, 1 at 1.77 and 1 at 1.80 Å) [GeO₄ tetrahedron, angles 100 to 115°]. O1 has 2 Ge at 1.77 and 1.80 Å (127° apart). O2 has 1 Ge at 1.75 Å and 2 Bi at 2.19 and 2.69 Å. The shortest Ge–Ge distance is 3.20 Å and Bi–Ge 3.64 Å.", "The strongest bonds, judged by their lengths, form a three-dimensional network, which would be layers without the Bi–O bonds of 2.69 Å or more.", "Formation energy: −1.654 eV per atom, from rhombohedral Bi (space group R-3m), Ge (space group Fd-3m) and O₂ molecules.", "Magnetism: no moments survive from a start with parallel spins.", "Band gap (optB88-vdW): 2.95 eV, direct, at Γ. Spin–orbit coupling, which is left out, may narrow this gap. In our tests on 266 insulators with bismuth, pooled over methods from PBE and r²SCAN to hybrids and G₀W₀, it took 0.45 eV off the gap in the median, and up to 1.7."]}, "run_times": {"this_calculation": ["VASP, optB88-vdW single point (28 atoms, 18 k-points, spin-polarised, light settings): 2.5 min on 32 vCPUs (Intel Xeon).", "The learned potential PET-OMat, finite-difference Hessian to precondition DFT's relaxation, 2 runs (28 atoms): 9 to 13 s each on 4 vCPUs (Intel Xeon).", "VASP, optB88-vdW relaxation, 2 runs (28 atoms): 6.5 min (18 k-points, 5 steps) and 6.8 min (75 k-points, 3 steps) on 32 vCPUs.", "VASP, optB88-vdW single point with band energies (28 atoms, 48 k-points, bands at 27 k-points): 3.6 min on 32 vCPUs (Intel Xeon).", "Together these used 10 vCPU-hours."]}}